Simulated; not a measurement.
{"material": "amorphous Si₅₀Al₂₉B₂₁ oxide", "nominal_atomic_percent": {"Al": 10.55, "B": 7.64, "O": 63.64, "Si": 18.18}, "how_its_cells_were_made": "The learned potential PET-MAD-S 1.6 cooled 6 melts of about 99 atoms (starting temperature 4200 to 4500 K) at 110 to 120 K/ps, with its pressure corrected to DFT's, to 45% of their starting temperature, and then to 300 K in a few ps. VASP, in r²SCAN+rVV10 without spin, then relaxed each glass's atoms and volume at 0 K. Springs kept the hot anions from pairing. So fast a quench leaves more disorder than a real glass has, and the composition may really crystallise or unmix.", "cells": 6, "density": {"method": "The volume that VASP's r²SCAN+rVV10 gave after the learned potential's quench.", "known_error": "It was 4% from the measured density (root mean square) in 45 oxide glasses and dense films.", "g_per_cm3": 2.27}, "thermal_conductivity": {"method": "Calculated by the harmonic theory of Allen and Feldman, in r²SCAN+rVV10 without spin, by our plane-wave PAW DFT code. That relaxed each cell's atoms again at its volume, to 0.003 eV/Å, and found its force constants by perturbation theory, at 500 eV and Γ. They were interpolated to 4×4×4 wavevectors, with the long-ranged forces of the Born charges. A mode's diffusivity sums its couplings to the others by the heat flux, and we gave that sum's delta function a Gaussian's standard deviation of 1.6 meV, which is four spacings of the lower half of the modes. The modes have Bose–Einstein statistics, and the structure is frozen at every temperature. Anharmonicity, the long free paths of sound waves, any electrons' heat and a film's interfaces are left out.", "known_error": "It usually reads low, and it failed its check on films. For about 55 bulk oxide glasses at room temperature, it gave a median 0.8 of the measured value, and 0.65 to 1.1 for eight in ten. About a quarter of those were measured as diffusivities, which we multiplied by our own heat capacities. For 19 oxide and nitride films the median was 0.8 too, but that range was 0.5 to 1.6, and it predicted the changes between one laboratory's films no better than assuming none. In–Zn and In–Ga–Zn oxides read 0.45 to 0.75, and no oxide of Hf or Zr could be checked. Other temperatures are nearly unchecked, and the cold values can be much lower still, as Si₃N₄'s was at 100 K.", "numerical_tests": "In tests on three to fourteen oxide cells each, other k-points, a higher cutoff or HSE06 moved the value at 300 K by under 2%. Twice the atoms moved Al₂O₃'s by 2%, and SiO₂'s by −1 ± 8%. VASP's force constants, with our own sum, agreed within 3% in two cells.", "at_300_k_w_per_m_k": 0.8, "its_standard_error_over_the_cells": 0.02, "by_cell_at_300_k_w_per_m_k": {"1": 0.765, "2": 0.747, "3": 0.754, "4": 0.876, "5": 0.826, "6": 0.829}, "thermal_diffusivity_at_300_k_mm2_per_s": 0.455, "by_temperature_w_per_m_k": {"100 K": 0.388, "150 K": 0.544, "200 K": 0.656, "250 K": 0.738, "300 K": 0.8, "400 K": 0.885, "500 K": 0.939, "600 K": 0.974}}, "minimum_thermal_conductivity": {"method": "Cahill and Pohl's formula, for comparison, with the speeds of sound from Voigt's averages of VASP's r²SCAN+rVV10 elastic constants. For those a learned potential proposed how the ions follow a strain.", "known_error": "For about 75 oxides and nitrides, the value at 300 K was a median 1.0 times the measured one, and 0.7 to 1.6 for eight in ten. Such cells' Young's moduli average about a fifth under the measured ones, so the speeds are probably a tenth low.", "longitudinal_and_transverse_speeds_km_per_s": [5.56, 3.37], "at_300_k_w_per_m_k": 1.0, "at_high_temperature_w_per_m_k": 1.2}, "thermodynamics": {"method": "Our harmonic sums over the same r²SCAN+rVV10 modes of our DFT code, at constant volume.", "known_error": "They weren't checked against measurements. They leave out anharmonicity, expansion, the glass transition and the configurational entropy.", "heat_capacity_j_per_g_k": {"100 K": 0.276, "150 K": 0.433, "200 K": 0.567, "250 K": 0.68, "300 K": 0.775, "400 K": 0.921, "500 K": 1.02, "600 K": 1.09}, "vibrational_entropy_at_300_k_j_per_k_and_mole_of_atoms": 14.0, "zero_point_energy_mev_per_atom": 106.0}, "vibrations": {"method": "Our sums over the same harmonic r²SCAN+rVV10 modes and Allen–Feldman diffusivities of our DFT code, with the cells pooled. A participation ratio is 1 where all atoms share a mode's energy equally.", "known_error": "They weren't checked against measurements. In four cells of various glasses, VASP's wavenumbers agreed within about 5 cm⁻¹ (root mean square). So small a cell describes the lowest band poorly, and overstates a localised mode's participation ratio.", "columns": ["per cent of the modes", "their mean diffusivity in mm²/s", "per cent of the conductivity at 300 K", "their mean participation ratio at Γ", "per cent of the infrared intensity at Γ, by the Born charges of every cell"], "by_wavenumber_per_cm": {"0 to 100": [5.9, 0.824, 18.1, 0.45, 0.1], "100 to 200": [11.7, 0.613, 25.7, 0.46, 0.5], "200 to 300": [11.9, 0.518, 20.4, 0.44, 1.6], "300 to 400": [12.2, 0.419, 15.2, 0.46, 4.6], "400 to 500": [9.9, 0.318, 8.2, 0.42, 6.7], "500 to 600": [7.0, 0.273, 4.1, 0.36, 5.3], "600 to 700": [7.4, 0.266, 3.5, 0.28, 5.9], "700 to 800": [7.2, 0.24, 2.4, 0.29, 6.5], "800 to 900": [5.6, 0.145, 0.9, 0.18, 8.2], "900 to 1000": [3.3, 0.078, 0.2, 0.1, 5.9], "1000 to 1100": [5.8, 0.142, 0.5, 0.12, 18.9], "1100 to 1200": [6.1, 0.211, 0.6, 0.16, 15.6], "1200 to 1300": [2.2, 0.235, 0.2, 0.09, 6.0], "1300 to 1400": [1.4, 0.108, 0.0, 0.06, 4.9], "1400 to 1500": [1.7, 0.143, 0.0, 0.05, 7.4], "1500 to 1600": [0.6, 0.089, 0.0, 0.03, 2.0]}}, "dielectric_response": {"method": "Perturbation theory in r²SCAN+rVV10 by our DFT code, on a shifted 2×2×2 mesh, with the ions' part from the harmonic modes at Γ. One soft mode can dominate that part in a cell, so these are medians over every cell.", "known_error": "These weren't themselves checked against measurements. In 356 oxide cells both constants were a median 2% above those of a method in VASP, whose static constant erred by about 25% against measured oxides. That one was 1.6 to 1.8 times too high for five of nine films with much La or Zr, and only 0.4 to 0.6 of the four highest measured constants, those of Nb₂O₅, SrTa₂O₆, LaLuO₃ and a bismuth borate.", "electronic_dielectric_constant": 2.25, "static_dielectric_constant": 4.46, "mean_born_charges_e": {"Al": 2.67, "B": 2.2, "O": -1.61, "Si": 3.16}}, "run_times": ["r²SCAN+rVV10 relaxation, perturbation theory with a field and Allen–Feldman sums in our DFT code, 6 runs (99 atoms): 336 to 471 s each on 16 vCPUs (AMD EPYC)."]}